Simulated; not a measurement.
{"formula": "ScSe2", "space_group": "C2/m", "property": "relaxed structure and formation energy", "method": {"name": "r²SCAN", "program": "dft", "known_error": "On compounds other than oxides and halides in our tests, it missed measured formation enthalpies by 0.06 eV per atom and volumes by 1.6% on average. Its competing phases and elements may have used one too. Put on one zero, their energies agreed within 0.13 meV per atom in nine of ten, but about one magnetic run in fifty ended in another state."}, "notes": ["A learned potential took the relaxation's first steps, and DFT finished it. No distortion of lower symmetry was looked for, except any that an order of spins or orbitals brings, so the crystal may be unstable against one.", "The hull is built from a list of measured and predicted phases of these elements, in the same method. Most of those were relaxed by a learned potential and then loosely by DFT, which in a few left the potential's cell as it was.", "In our tests the cohesive energies of 22 transition metals missed by 0.4 eV per atom on average, and a compound carries its elements' errors in proportion.", "A label such as Se1 counts that element's sites, in the structure's order.", "The formation energy is relative to hcp Sc (ferromagnetic in r²SCAN, unlike the real metal; the moments lower that metal by about 40 meV per Sc atom) and trigonal Se."], "caution": "Some of these results are doubtful; see the notes after them.", "values": {"formation_energy_eV_per_atom": -1.584, "energy_above_hull_meV_per_atom": 58, "cohesive_energy_eV_per_atom": 4.61, "band_gap_eV": 0.41, "gap_is_direct": false, "least_direct_gap_eV": 1.06, "density_g_per_cm3": 4.59, "volume_Å3_per_atom": 24.47, "magnetic_order": "none", "dimensions_of_bonding": 3, "is_polar": false, "nearest_neighbours_Å": {"Se–Se": 2.38, "Sc–Se": 2.68}, "neighbours": {"Sc": "6 Se (1 at 2.68, 1 at 2.69 and 4 at 2.73 Å) [ScSe₆ octahedron, angles 86 to 98°]", "Se1": "4 Sc (1 at 2.68, 1 at 2.69 and 2 at 2.73 Å)", "Se2": "1 Se at 2.38 Å and 2 Sc at 2.73 Å"}, "shortest_distances_of_other_pairs_Å": {"Sc–Sc": 3.89}, "lowest_mixture_of_other_formulas": [{"formula": "Sc2Se3", "space_group": "Fddd", "share_of_atoms": 0.833, "formation_energy_eV_per_atom": -1.97, "structure_is_from": "the Materials Project"}, {"formula": "Se", "share_of_atoms": 0.167}], "energy_above_that_mixture_meV_per_atom": 58}, "structure": {"cell": {"a": 14.258, "b": 3.891, "c": 5.368, "beta": 99.61}, "sites": [["Sc", "4i", 0.1761, 0, 0.2168], ["Se", "4i", 0.1872, 0, 0.7228], ["Se", "4i", 0.459, 0, 0.7884]], "relaxed_in": "r²SCAN", "before_relaxation": {"source": "a calculated one from the Alexandria database", "space_group": "C2/m", "cell": {"a": 14.354, "b": 3.897, "c": 5.381, "beta": 99.93}, "sites": [["Sc", "4i", 0.1766, 0, 0.2164], ["Se", "4i", 0.1863, 0, 0.7217], ["Se", "4i", 0.4585, 0, 0.7858]]}}, "notes_on_the_results": {"notes": ["With a gap as narrow as this crystal's, r²SCAN can put the wrong valley lowest, as it does in Ge.", "Through its 6 Se, Sc shares edges with 6 Sc, and corners with 2 Sc (Sc–Se–Sc 173°).", "Learned potentials relaxed some other structures of this formula and put them higher, and DFT didn't calculate them. The nearest is in space group P4/nmm, and is estimated to lie about 145 meV per atom higher.", "The relaxed crystal is itself among the listed phases, one from Alexandria.", "No moments survive from a start with parallel spins.", "The band gap is indirect, from the zone-boundary point k = (1, 0, 0) to a point near k = (0, 0.33, 0). The least direct gap lies at the zone-boundary point k = (1, 0, 0). Here k is in the reciprocal axes of the conventional cell.", "In r²SCAN, a gap as narrow as this crystal's is often half the real one, or less."]}, "run_times": {"relaxation_and_ground_state": ["The learned potential PET-MAD, first guess at the structure, which DFT may not use (6 atoms): 11 s on 4 vCPUs (Intel Xeon).", "r²SCAN single point, 2 runs (6 atoms): 8 s (72 k-points, spin-polarised) and 12 s (288 k-points) on 4 vCPUs (AMD EPYC).", "r²SCAN relaxation (6 atoms, 144 k-points, 7 steps): 15 s on 4 vCPUs (AMD EPYC).", "r²SCAN single point with band energies (6 atoms, 162 k-points, bands at 234 k-points): 8 s on 16 vCPUs (AMD EPYC).", "r²SCAN single point with band energies (6 atoms, 162 k-points, bands at 34 k-points): 9 s on 4 vCPUs (AMD EPYC).", "Together these used 5.8 vCPU-minutes."]}}